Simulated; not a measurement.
{"formula": "C12H17OP", "space_group": "P2_1", "property": "band gap", "method": {"name": "HSE06, without phonons or spin–orbit coupling, but for the values that name the coupling", "program": "dft", "known_error": "In our tests on crystals of molecules or rare-gas atoms, HSE06's gap was 2 to 4.6 eV narrower than our G₀W₀'s and 3.8 narrower than one measured band gap, though 0.3 above one edge of absorption."}, "notes": ["HSE06's band edges were sought on its k-mesh, at points where the ground state's bands lie at or near their edges, and where its own levels pointed to a narrower gap. So a place that symmetry doesn't fix is usually taken from those bands, and is only rough.", "Coordinates of k are in the reciprocal axes of the conventional cell."], "structure": {"cell": {"a": 6.261, "b": 7.313, "c": 11.843, "beta": 100.49}, "sites": [["C", "2a", 0.0023, 0, 0.1368], ["C", "2a", 0.0489, 0.8759, 0.4263], ["C", "2a", 0.1394, 0.8791, 0.5425], ["C", "2a", 0.1521, 0.7805, 0.3491], ["C", "2a", 0.1525, 0.1492, 0.1953], ["C", "2a", 0.242, 0.5373, 0.8732], ["C", "2a", 0.2484, 0.2136, 0.8166], ["C", "2a", 0.3016, 0.0163, 0.8502], ["C", "2a", 0.3338, 0.7878, 0.5822], ["C", "2a", 0.3454, 0.6874, 0.3899], ["C", "2a", 0.3593, 0.3559, 0.9028], ["C", "2a", 0.4364, 0.6913, 0.5062], ["H", "2a", 0.0309, 0.9805, 0.0488], ["H", "2a", 0.0578, 0.9538, 0.6014], ["H", "2a", 0.1024, 0.4481, 0.6031], ["H", "2a", 0.1258, 0.1744, 0.2827], ["H", "2a", 0.1247, 0.2782, 0.1481], ["H", "2a", 0.2068, 0.9204, 0.7907], ["H", "2a", 0.2639, -0.0119, 0.9349], ["H", "2a", 0.2747, 0.5882, 0.7908], ["H", "2a", 0.2935, 0.6417, 0.9383], ["H", "2a", 0.2925, 0.2428, 0.7329], ["H", "2a", 0.3233, 0.1122, 0.2005], ["H", "2a", 0.342, 0.3147, 0.9897], ["H", "2a", 0.4062, 0.7923, 0.6726], ["H", "2a", 0.4209, 0.6103, 0.3295], ["H", "2a", 0.4746, -0.009, 0.8536], ["H", "2a", 0.4135, 0.1186, 0.4627], ["H", "2a", 0.533, 0.3615, 0.9013], ["P", "2a", 0.0409, 0.7679, 0.197], ["O", "2a", 0.1703, 0.6416, 0.1365]], "relaxed_in": "r²SCAN+rVV10", "starting_structure": "a measured one from the Crystallography Open Database"}, "values": {"band_gap_eV": 5.04, "gap_type": "indirect", "valence_top_at": "zone-boundary point k = (0.5, 0.5, −0.5)", "conduction_bottom_at": "zone-boundary point k = (0.5, 0, −0.5)", "least_direct_gap_eV": 5.12, "least_direct_gap_at": "near k = (0.5, 0.41, −0.5)", "band_gap_with_spin_orbit_eV": 5.04}, "ground_state": {"method": "r²SCAN+rVV10", "program": "dft", "energy_above_hull_meV_per_atom": 91, "band_gap_eV": 4.05, "magnetic_order": "none"}, "notes_on_the_results": {"notes": ["Spin–orbit coupling doesn't change the gap in r²SCAN on this structure, and so is taken not to change HSE06's.", "The remaining notes are on the crystal's structure and ground state.", "Its volume ends 8% smaller than in the measured structure from which it began. The calculation leaves out thermal and zero-point expansion."]}, "run_times": {"this_property": ["HSE06 single point with band energies (62 atoms, 12 k-points, bands at 7 k-points): 34 s on 16 vCPUs (AMD EPYC).", "r²SCAN single point, 2 runs (62 atoms): 10 s (24 k-points) and 17 s (72 k-points) on 16 vCPUs (AMD EPYC).", "r²SCAN single point with band energies, 3 runs (62 atoms, 24 k-points): from 23 s (bands at 34 k-points) to 37 s (bands at 75 k-points) on 16 vCPUs (AMD EPYC), summing to 89 s.", "r²SCAN+SOC single point with band energies (62 atoms, 24 k-points, with a search for the band edges over many further k-points): 2.2 min on 16 vCPUs (AMD EPYC).", "Together these used 75 vCPU-minutes.", "Of these, the runs added for a study of the band edges with spin–orbit coupling (methods run: r²SCAN, r²SCAN+SOC) used 66 vCPU-minutes.", "A calculation may also rest on runs that weren't added for it."]}}